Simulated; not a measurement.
{"formula": "NiMn2Se4", "space_group": "Fd-3m", "property": "plasma frequency and Fermi velocity", "method": {"name": "r²SCAN", "program": "The DFT code and BoltzTraP2 26.3.1", "known_error": "In our tests on 28 metals, its plasma frequencies missed the measured ones by 13% in the median and were mostly too high, most of all in the magnets Fe and FeSn, at 1.7 and 2.6 times the measured."}, "notes": ["BoltzTraP2 interpolated the bands from 84 irreducible k-points. The sums over the Fermi surface are at 300 K, without spin–orbit coupling. The plasma frequency is Drude's, unscreened. All electrons are taken to have one mean free path λ, which isn't calculated. Correlations that make electrons heavier are left out.", "These are the figures of the magnetic order that is given, and can change much with that order.", "The remaining notes are on the crystal's structure and ground state.", "Without a U, r²SCAN can turn an insulating sulfide or selenide with moments into a metal, as r²SCAN did GaV₄S₈ in our tests, though most such metals had no gap in HSE06 either.", "r²SCAN can give a metal moments that are too large, or that the real one lacks, and can choose the wrong order."], "caution": "The crystal's structure or ground state is in some doubt; see the notes after the results.", "values": {"plasma_frequency_eV": 2.55, "rms_fermi_velocity_1e5_m_per_s": 3.12, "resistivity_times_mean_free_path_1e-16_ohm_m2": 28.2, "spin_polarisation_of_current_percent": 98}, "structure": {"origin_choice": 2, "cell": {"a": 10.392}, "sites": [["Ni", "8a", 0.125, 0.125, 0.125], ["Mn", "16d", 0.5, 0.5, 0.5], ["Se", "32e", 0.2543, 0.2543, 0.2543]], "relaxed_in": "r²SCAN", "starting_structure": "a calculated one from the Alexandria database"}, "ground_state": {"method": "r²SCAN", "program": "dft", "energy_above_hull_meV_per_atom": 15, "magnetic_order": "ferrimagnetic"}, "notes_on_the_results": {"notes": ["The mean plasma frequency is 2.54 eV for the majority spin and 0.24 eV for the minority spin, which add in squares. In these sums the two spins have 0.50 and 0.01 states per eV and atom, with root-mean-square velocities of 3.14 and 2.01 × 10⁵ m/s. With one relaxation time, the current's spin polarisation is 98%, in favour of the majority spin.", "The remaining notes are on the crystal's structure and ground state.", "Learned potentials relaxed some other structures of this formula and put them higher, and DFT didn't calculate them, so one may still be lower."]}, "run_times": {"this_property": ["r²SCAN single point with band energies, 5 runs (14 atoms, 7×7×7 k-mesh, spin-polarised): from 15 s (bands at 20 k-points) to 63 s (bands at 320 k-points) on 16 vCPUs (AMD EPYC), summing to 2.9 min.", "BoltzTraP2, band interpolation and Boltzmann transport, 3 runs (14 atoms, 12 bands): from 4 s (20 irreducible k-points) to 5 s (84 irreducible k-points) on 4 vCPUs (AMD EPYC), summing to 14 s.", "Together these used 47 vCPU-minutes."]}}